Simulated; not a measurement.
{"step": "SiBrI2* → SiBrI* + I*", "face": "tetragonal MoSi₂(112)", "about": "Part of a network of reactions for the thermal atomic layer deposition of MoSi2 on itself. The slab was cut from the crystal at rev-vdW-DF2's lattice (a = 3.215, c = 7.867 Å), and is 8.3 Å thick, with its lowest 57% of atoms held and Si outermost. In rev-vdW-DF2 it had the lowest surface energy of 19 endings of 9 low-index faces that aren't polar, each in its smallest cell, at chemical potentials midway between those of the film's equilibria with its two neighbouring solids. In rev-vdW-DF2's tests of this slab with Cl, CO and an adatom, a finer k-mesh than the energies' moved an energy of adsorption by up to 0.02 eV (1.8%), a wider cell (where the site was the same) by 0.03 eV (2.3%), and more held layers by 0.09 eV (7.4%), where the percentages are of those energies' mean size. Its outer atoms shift off their symmetric places, in patterns that lie within 0.02 eV a cell of one another. The film is taken to be this form of the crystal, though it may grow in another, or be amorphous.", "method": "Plane-wave PAW DFT in our DFT code. rev-vdW-DF2 made the structures and vibrations, from starts that learned potentials proposed, and r²SCAN+rVV10, optB88-vdW and RPBE are single points on those structures. optB88-vdW is close kin to rev-vdW-DF2, so their agreement shows little, and RPBE has no dispersion, so it binds large fragments too weakly. A star marks what is adsorbed. Each fragment is alone in its cell on a clean face, where a film that grows is crowded and rough. Energies are electronic, with no zero-point energy unless they say so. The slab is Mo24Si60, with its lowest 48 atoms held, in a cell of 1.24 nm² by 25 Å, with a dipole correction. Its k-mesh is 2×2 shifted for structures and 3×3 for energies, which are extrapolated from a Gaussian smearing of 0.2 eV. Each energy had a search for lower electronic states. rev-vdW-DF2's also tested for a magnet, and the other methods have spin only where it found one. Wavenumbers are with the slab held still, so by the reduced mass the stretch of a bond to one of its atoms is too low, by up to about half where that atom is much the lighter. Reactants and products are each at their lowest found, and apart, from runs that aren't among those timed here. Atoms count as bonded within 1.22 times the sum of their covalent radii plus 0.1 Å, and hollows of different stacking aren't told apart.", "search": "The learned potential PET-MAD began 18 scans and 40 guesses with the bonds half made, and refined the lowest, which it also tried at 24 other places. Another learned potential climbed from 32 copies of the lowest tops. DFT tried 4 of the lowest paths, and a lower one may exist. Moves between sites and conformers are taken to be faster than the step. One calculator jumped between all these structures, which is the likely cause of any warning on its trajectory's energy.", "known_errors": ["Against 15 barriers of small molecules on Ru, Rh, Ir and NiAl, derived from measurements (three are those of functionals that match molecular beams, one of them RPBE), the mean absolute error was 0.41 eV (46% of the mean size) in rev-vdW-DF2, 0.50 (55%) in r²SCAN+rVV10, 0.35 (39%) in optB88-vdW and 0.16 (18%) in RPBE. On average rev-vdW-DF2 put the 7 from the gas 0.56 eV (77%) too low, the 5 splittings on the surface 0.29 eV (31%) too low and the 3 recombinations 0.28 eV (22%) too high. In rev-vdW-DF2, 29 differences between them of over 0.2 eV (0.87 on average) were 58% off, and 86% had the right sign. So rev-vdW-DF2 missed our pass mark (0.2 eV and 25%, with differences under 50% off and 85% right in sign). RPBE met it. Trends between faces are barely tested. No measured case had a halogen, a precursor or a large ligand, or was on Mo or a silicide.", "A random 162 steps were searched again on PET-MAD alone, about three times as hard and from another seed. In rev-vdW-DF2 its top was over 0.1 eV lower (about 14% of a typical barrier) in 24, and that much higher in 11. Only 10 of the lower ones were converged saddles that lead to the products, and those were at most 0.5 eV lower.", "As a test of the program alone, VASP made r²SCAN+rVV10 single points on the same structures for 1099 steps of smaller fragments without spin. Its barriers differed from our DFT code's by a mean 0.004 eV (0.6% of their mean size), and by at most 0.03."], "outcome": "The top is a saddle that was converged on DFT's forces, with a negative curvature along its mode. DFT relaxations from its two sides gave the structures before and after it. Those could stop at 0.05 eV/Å, so either may be a shelf and no true minimum.", "top_above_the_reactants_eV": {"r²SCAN+rVV10": 0.43, "optB88-vdW": 0.36}, "reaction_energy_eV": {"rev-vdW-DF2": -0.48, "r²SCAN+rVV10": -0.53, "optB88-vdW": -0.4, "RPBE": -0.36, "range": "0.17 eV, 38% of their mean size (0.13 eV without RPBE)", "signs": "agree"}, "rates": {"about": "By transition-state theory, at kT/h over the highest in free energy of the top and the two sides, with no tunnelling, diffusion or count of equivalent paths. Where two fragments meet, a constant is per site, and is to be multiplied by both coverages. The adsorbate's atoms vibrate harmonically on a rigid slab, with imaginary modes and those under 50 cm⁻¹ raised to that, which understates the entropy of what is loosely bound.", "°C": [200, 300, 400], "forward": {"rev-vdW-DF2_zero_point_change_to_the_top_eV": -0.02, "rev-vdW-DF2_prefactor_over_the_top_at_300_°C_per_s": "3.0e+12", "log10_rate_constant_per_s": {"rev-vdW-DF2": [9.1, 9.7, 10.2], "r²SCAN+rVV10": [8.1, 8.9, 9.4], "optB88-vdW": [8.8, 9.5, 9.9], "RPBE": [9.1, 9.7, 10.1], "range": [1.0, 0.8, 0.8], "range_without_RPBE": [1.0, 0.8, 0.8]}}, "backward": {"rev-vdW-DF2_zero_point_change_to_the_top_eV": -0.01, "rev-vdW-DF2_prefactor_over_the_top_at_300_°C_per_s": "3.3e+12", "log10_rate_constant_per_s": {"rev-vdW-DF2": [4.1, 5.6, 6.6], "r²SCAN+rVV10": [2.5, 4.3, 5.5], "optB88-vdW": [4.5, 6.0, 6.9], "RPBE": [5.3, 6.6, 7.5], "range": [2.8, 2.3, 2.0], "range_without_RPBE": [2.0, 1.7, 1.4]}}}, "in_rev-vdW-DF2": {"apart": {"SiBrI2*": "Si to 1 Si", "SiBrI*": "Si to 1 Mo and 1 Si", "I*": "I to 1 Si"}, "along_the_path": {"before": {"eV_against_the_top_on_the_structures_mesh": -0.37, "parting_Si2–I4_Å": 2.49, "bonded": "Si to 1 Si"}, "top": {"eV_against_the_top_on_the_structures_mesh": 0.0, "parting_Si2–I4_Å": 2.88, "bonded": "Si to 1 Si; I to 1 Si"}, "after": {"eV_against_the_top_on_the_structures_mesh": -0.56, "parting_Si2–I4_Å": 4.16, "bonded": "Si to 2 Si; I to 1 Si"}}, "at_the_top": {"bonds_to_the_slab_Å": {"Si2–Si(s)": [2.39], "I4–Si(s)": [2.69]}, "own_bonds_Å": {"Br1–Si2": 2.26, "Si2–I3": 2.51, "Si2–I4": 2.88}, "bader_charge_e": -0.36, "bader_charges_e": {"Br1": -0.62, "Si2": 0.99, "I3": -0.42, "I4": -0.31}, "work_function_eV": {"clean": 4.58, "with_it": 4.82}, "largest_move_of_a_slab_atom_Å": 0.49, "wavenumbers_cm-1": "7i 10 25 48 52 57 72 92 106 209 329 400", "structure_Å": "Br1 0.00 0.00 3.66; Si2 0.63 1.59 2.19; I3 2.37 3.06 3.26; I4 -1.57 3.37 2.67; Si(s) 1.41 0.70 0.12; Si(s) -1.82 3.89 0.04"}}, "doubts": ["Some of these results are doubtful; see the notes after them."], "notes_on_the_results": {"doubts": ["The top moves distant atoms of the slab by up to 0.49 Å, so its energy may include a change of the face itself."]}, "run_times": ["a search for a fragment's poses with the learned potential PET-MAD (88 atoms): 426 s on 16 vCPUs (AMD EPYC).", "a search for a step's saddles with the learned potential PET-MAD (88 atoms): 841 s on 16 vCPUs (Intel Xeon).", "rev-vdW-DF2 search for a saddle and its ends in our DFT code, with the learned potential PET-MAD choosing the steps, 2 runs (88 atoms): 540 to 1,187 s each on 16 vCPUs (Intel Xeon).", "rev-vdW-DF2 relaxation of a slab in our DFT code (84 atoms): 23 s on 16 vCPUs (AMD EPYC).", "rev-vdW-DF2 single point on a slab in our DFT code, with a search for lower electronic states, 3 runs (84 to 88 atoms): 16 to 282 s each on 16 vCPUs (AMD EPYC, Intel Xeon).", "r²SCAN+rVV10 single point on a slab in our DFT code, with a search for lower electronic states, 2 runs (84 to 88 atoms): 92 to 120 s each on 16 vCPUs (AMD EPYC).", "optB88-vdW single point on a slab in our DFT code, with a search for lower electronic states, 2 runs (84 to 88 atoms): 29 to 42 s each on 16 vCPUs (AMD EPYC).", "RPBE single point on a slab in our DFT code, with a search for lower electronic states, 2 runs (84 to 88 atoms): 34 to 41 s each on 16 vCPUs (AMD EPYC).", "searches for saddles and their ends with a learned potential, and not DFT (88 atoms): 6 s on one shared H100.", "rev-vdW-DF2 force constants of an adsorbate by finite differences in our DFT code (88 atoms): 810 s on 16 vCPUs (Intel Xeon)."]}